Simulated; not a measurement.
{"formula": "SbO(PO4)", "space_group": "C2/c", "property": "refractive index and optical absorption", "method": {"name": "r²SCAN by independent particles, moved to HSE06's gap, without excitons, local fields, phonons or spin–orbit coupling", "program": "dft", "known_error": "In our tests on 54 crystals with direct gaps over 1.2 eV, it missed the refractive index measured below the gap by 3% on average, while Abbe numbers were about a quarter too high, and absorption near the edge was often only half the measured."}, "notes": ["If p, d or f levels of Sb form a band edge, spin–orbit coupling mixes them, which can brighten a weak or forbidden transition, though not one that parity forbids, and can shrink the spread between polarisations.", "The remaining notes are on the crystal's structure and ground state.", "The gap in r²SCAN is typically 20 to 30% too narrow, by our tests."], "caution": "The crystal's structure or ground state is in some doubt; see the notes after the results.", "structure": {"cell": {"a": 6.793, "b": 8.09, "c": 7.059, "beta": 115.98}, "sites": [["Sb", "4a", 0, 0, 0], ["P", "4e", 0, 0.3322, 0.25], ["O", "4e", 0, 0.9097, 0.25], ["O", "8f", 0.0904, 0.2233, 0.1272], ["O", "8f", 0.1837, 0.4424, 0.4034]], "relaxed_in": "r²SCAN", "starting_structure": "a measured one from the Crystallography Open Database"}, "values": {"refractive_index_at_long_wavelengths": 1.71, "electronic_permittivity": 2.94, "refractive_index_at_589_nm": 1.73, "refractive_index_at_589_nm_by_polarisation": {"nearly perpendicular to the bc plane": 1.72, "along b": 1.73, "at 7° from c": 1.75}, "birefringence_at_long_wavelengths": 0.031, "birefringence_at_589_nm": 0.032, "abbe_number": 53, "onset_of_direct_absorption_at_1_per_μm_eV": 5.26, "onset_above_band_gap_eV": 0.42, "onset_of_direct_absorption_at_10_per_μm_eV": 6.06, "direct_absorption_at_589_nm_per_μm": 0, "efficiency_of_an_ideal_solar_cell_0.5_μm_thick_by_direct_absorption_percent": 0.0}, "ground_state": {"method": "r²SCAN", "program": "dft", "energy_above_hull_meV_per_atom": 0, "magnetic_order": "none"}, "notes_on_the_results": {"notes": ["Every transition is moved up by 1.14 eV, which makes the least direct gap 4.84 eV, as in HSE06. That is also its band gap.", "The transition across r²SCAN's least direct gap, at Γ, is forbidden or nearly so: its Kane energy 2|p|²/m is under 0.01 eV. The first transition at that point whose mean Kane energy is 1 eV or more lies 1.19 eV higher.", "Direct absorption that is under 1 per μm, but can still matter in a thick piece, begins at the least direct gap of 4.84 eV.", "Some polarisation reaches 1 per μm at 5.22 eV, and at 5.61 eV all of them do, a spread of 0.39 eV.", "Up to 12 eV, the mean ε₂, smoothed, has peaks of 1.5 at 7.0 eV and 3.7 at 11.7 eV.", "The onsets share the error of HSE06's gap. In our tests on crystals other than halides to which it gave 4 to 6 eV, HSE06 missed 14 measured band gaps by 0.4 eV on average, nearly always too narrow, and 28 edges of absorption by as much, either way.", "The remaining notes are on the crystal's structure and ground state.", "Learned potentials relaxed some other structures of this formula and put them higher, and DFT didn't calculate them, so one may still be lower."]}, "run_times": {"this_property": ["HSE06 single point with band energies (14 atoms, 45 k-points, bands at 2 k-points): 55 s on 16 vCPUs (AMD EPYC).", "r²SCAN single point with independent-particle optics, 2 runs (14 atoms, 96 k-points): 16 s (1 k-point for the optics, 24 empty bands) and 2.0 min (40 empty bands) on 4 vCPUs.", "Together these used 24 vCPU-minutes."]}}